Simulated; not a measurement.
{"formula": "CaMgAl", "space_group": "Pmmn", "property": "optical response and colour of a metal", "method": {"name": "r²SCAN", "program": "dft", "known_error": "In our tests on 21 metals, its reflectance near 633 nm missed the measured one by 4 percentage points in the median, but by 19 to 28 in copper, TiN and AuAl₂, and in an earlier test by 38 in VN."}, "notes": ["The spectrum is that of independent particles, without local fields or spin–orbit coupling. The free electrons' damping isn't calculated, but taken as 0.1 eV. The transitions between bands are smeared by 0.1 eV, and their lifetimes, which would smooth peaks and dips, are left out.", "A reflectance is a flat surface's at normal incidence, and the colour is that of its mirror reflection in daylight. They and ε are means over polarisations. The film is free-standing and has that mean ε, and the sunlight is AM1.5G. The sphere is far smaller than the wavelength, and a value for a range is a mean over photon energy. The dip is the lowest clear local minimum from 390 to 750 nm, and its place is only rough.", "The lowest plasmon is taken as the first energy at which ε₁ rises through zero with an ε₂ under 2, or under 5 if that zero is sharp. The strongest peak of energy loss can lie far higher. Over 8 eV ε₁ often grazes zero, so the plasmon can be many eV wide, and another zero could have counted. Its energy hasn't been tested against measurement."], "structure": {"origin_choice": 2, "cell": {"a": 4.184, "b": 4.599, "c": 8.15}, "sites": [["Ca", "2a", 0.25, 0.25, 0.1513], ["Mg", "2b", 0.25, 0.75, 0.5086], ["Al", "2a", 0.25, 0.25, 0.7393]], "relaxed_in": "r²SCAN", "starting_structure": "a calculated one from the Alexandria database"}, "values": {"unscreened_plasma_energy_of_free_electrons_eV": 4.18, "least_unscreened_plasma_energy_over_polarisations_eV": 1.64, "polarisation_of_plasmon_and_onset": "along a", "lowest_plasmon_eV": 11.34, "interband_onset_eV": null, "reflectance_percent": {"450 nm": 52, "550 nm": 68, "633 nm": 75, "650 nm": 75}, "permittivity_at_633_nm": {"ε1": -17, "ε2": 16}, "dip_in_reflectance": {"wavelength_nm": 440, "reflectance_percent": 52}, "interband_ε2": {"0.5 eV": 32, "0.75 eV": 21, "1 eV": 36, "1.25 eV": 36, "1.5 eV": 33, "2 eV": 14, "3 eV": 10, "5 eV": 3.3}, "plasmonic_quality_−ε1/ε2_at_633_nm": 1.0, "colour_CIELAB": {"L*": 86, "a*": 1, "b*": 13, "C*": 13}, "sunlight_absorbed_by_an_opaque_piece_percent": 34, "daylight_through_a_10_nm_film_percent": 33, "width_of_hyperbolic_range_eV": 0.54, "absorption_of_a_small_sphere_in_water_um2_per_um3": {"400 to 700 nm": 22, "700 to 1350 nm": 3.9}, "mean_interband_ε2_from_800_to_2500_nm": 32}, "ground_state": {"method": "r²SCAN", "program": "dft", "energy_above_hull_meV_per_atom": 70, "magnetic_order": "none"}, "notes_on_the_results": {"notes": ["The free electrons' plasma energy is 4.18 eV (5.8 along a, 4.0 along b and 1.6 along c). The plasmon is given for light polarised along a, where the crystal conducts best. With the transitions between bands, the lowest plasmon lies at 11.34 eV, where that polarisation's ε₁ rises through zero and ε₂, with the free electrons' part, is 0.12.", "Up to 8 eV, the mean ε₂ of the transitions between bands has a local peak of 40 at 1.2 eV. For light polarised along a, the ε₂ of the transitions between bands is already over 1 at 0.3 eV, the lowest energy that is looked at, so no onset is given. A clear window, in which it stays under 1 just above the plasmon, is looked for only where the plasmon lies under 5 eV.", "At 633 nm, depending on the polarisation, it reflects 80% along a, 73% along b and 71% along c, a contrast of 9 points.", "The absorption of a small sphere of it in water has no strong, clear peak between 0.5 and 5 eV, but rises to 169 μm² per μm³ by 5 eV. The sphere's plasmon needs ε₁ near −3.5 and a small ε₂.", "From 0.42 eV to 0.96 eV the crystal is hyperbolic: ε₁ is negative for one polarisation and positive for another, and in both larger in size than ε₂. The loss matters least at 0.76 eV, where ε is −55 + 29i along a, −11 + 24i along b and 39 + 20i along c. Its lower end is set by the positive ε₁, and just beyond it ε is 25 + 26i along c. Its upper end is set by the positive ε₁, and just beyond it ε is 46 + 48i along c.", "The remaining notes are on the crystal's structure and ground state.", "Another structure of this formula, one from Alexandria in space group Imma, lies 35 meV per atom below the crystal."]}, "run_times": {"this_property": ["r²SCAN single point with independent-particle optics (6 atoms, 392 k-points, 196-point k-mesh for the optics, 78 bands, k·p interpolation between the k-points): 42 s on 4 vCPUs (Intel Xeon)."]}}